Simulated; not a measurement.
{"formula": "TmNiGa4", "space_group": "Cmcm", "property": "Bader charges", "method": {"name": "r²SCAN, with Bader's analysis of the density", "program": "our DFT code", "known_error": "In our tests on ten compounds of lanthanides with 4f in the core, our DFT code's charge on the lanthanide was 0.03 to 0.08 e higher than VASP's, and no other element's differed by more."}, "notes": ["Sites are numbered by element in the order of the structure's list, and are given only where an element's atoms differ by 0.05 e or more.", "A Bader charge is not an oxidation state: in a salt it's usually smaller, and in an alloy it also counts how the atoms share the space.", "Our own script averages the atoms' charges, and gives any maximum of the density on a bond between two like atoms of a non-metal or metalloid to those atoms.", "Electrons between the atoms, as in an electride, count as an atom's unless the density has a maximum there.", "The remaining notes are on the crystal's structure and ground state.", "Tm is calculated as trivalent, with its 4f electrons held in the core, so their moment and levels are left out. Its PAW file is pslibrary's, regenerated with an added f projector that was set by agreement with VASP."], "structure": {"cell": {"a": 4.026, "b": 14.965, "c": 6.541}, "sites": [["Tm", "4c", 0, 0.3788, 0.25], ["Ni", "4c", 0, 0.7248, 0.25], ["Ga", "4a", 0, 0, 0], ["Ga", "4c", 0, 0.5695, 0.25], ["Ga", "8f", 0, 0.1848, 0.0516]], "relaxed_in": "r²SCAN", "starting_structure": "a calculated one from the Materials Project"}, "values": {"mean_charges_e": {"Tm": 1.56, "Ni": -0.77, "Ga": -0.2}, "charges_of_unlike_sites_e": {"Ga1": -0.37, "Ga2": -0.21, "Ga3": -0.1}, "mean_basin_volumes_Å3": {"Tm": 15.6, "Ni": 14.4, "Ga": 17.1}}, "ground_state": {"method": "r²SCAN", "program": "our DFT code", "energy_above_hull_meV_per_atom": 0, "magnetic_order_without_4f_moments": "none"}, "run_times": {"this_property": ["Our DFT code, r²SCAN single point with Bader charges (12 atoms, 480 k-points): 21 s on 16 vCPUs (AMD EPYC)."]}}